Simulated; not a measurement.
{"film": "amorphous In–Zn oxide (In:Zn = 5:1)", "defect": "one H in an oxygen vacancy", "method": "Plane-wave PAW DFT in VASP 6.6.1, with the potentials In_d, Ga_d_GW, Zn, O and H, at 450 eV, in a periodic amorphous cell of about 72 metal atoms, made self-consistent at the one k-point (¼, ¼, ¼). Each run begins with a rough one in PBEsol, which in a charged cell gives a BRMIX warning, as it starts from neutral atoms. Every run is a single point at a structure that r²SCAN relaxed in our DFT code, in a cell that a learned potential had quenched. A defect's structure is a minimum from a search about one site. It needn't be the lowest there, nor its charge the stable one. The cell has one defect for about 100 O, and a uniform background cancels any charge. Its O are matched to the perfect film's by the least movement, which also names any vacant site, and a distance from the defect is from the nearest of that site and its H. r²SCAN and LAK are meta-GGAs, and HSE06 is a screened hybrid. A quadrupole coupling, as NMR sees it, is C_Q = eQV_zz/h, where V_zz is the largest principal value in size of the electric field gradient at the nucleus, with the atoms at rest and no spin. η is that tensor's asymmetry, from 0 to 1, and near 1 the sign of C_Q means little. Q is 2.85783 for ²H, −25.58 for ¹⁷O, 772 for ¹¹⁵In, 107 for ⁷¹Ga and 122 for ⁶⁷Zn, in mb (Pyykkö, Mol. Phys. 116, 1328, 2018), the last good to 8%. The cores are frozen, so their polarisation is left out. The atoms described are any H, any hydroxyl's O, the nearest metal to any H on metal and, where electrons are trapped, the nearby metal or pair of metals whose spheres gain most s electrons in r²SCAN. Beside an H, those must also match the metals that hold the electrons in our DFT code. If that leaves no O or no metal, the most changed one is added, which is that within 4 Å whose 1s level the defect moves most, up or down. In, Ga and Zn count as bonded to O within 2.65, 2.35 and 2.5 Å, and to H within 2.45, 2.2 and 2.25, and H to O within 1.3.", "film's_making": "The film is modelled by 7 cubic, periodic and stoichiometric cells of 174 atoms, with no surface and no hydrogen of their own. A learned potential cooled each from a melt, at 30 K/ps from 1,900 to 700 K, at no pressure. Most compositions were cooled more slowly, but those like this one then tend to crystallise. 1 more of this film's cells was dropped for beginning to crystallise. r²SCAN relaxed the cells to zero pressure, though a cube keeps a shear stress of about 1 GPa, and aged them: it put a vacancy (neutral, and +2) or a proton at each O, or a hydride beside each metal atom, relaxed, undid that and relaxed again, and kept any form that was over 0.04 eV lower with no O–O or metal–metal bond. A wider search can still find lower ones. A sputtered or ALD film isn't made so, and its structure may differ.", "known_errors": "Against PySCF's r²SCAN with all electrons in 11 small molecules, the gradients at In, Ga and Zn were on average 10 to 12% too small with the usual potentials, and 2 to 4% with semicore ones, which free the next s and p shells. With either they were about 4% too small at O, and 3% too large at H. In four cells of amorphous InGaZnO₄, semicore potentials raised In's by 10%, Ga's by 9% and Zn's by 4%. No value here is corrected for that. In five defects' cells with the usual potentials, a cutoff of 600 eV or four k-points moved an element's in r²SCAN by under 1% on average. No larger cell was tried, and no second code has repeated a film.", "lab_check": "Against seven measured couplings of Zn, Ga and O in crystalline oxides and hydroxides, r²SCAN's median miss was 20%, which misses our bar of 15%, LAK's 20% and HSE06's 18%. r²SCAN's were 20 to 26% too small at three Ga, 43% at the one Zn, and up to 17% too large at three O. With semicore potentials, which we tried afterwards, its median miss was 18%. We found none at In or H, or in a film.", "series": "Quadrupole couplings: single H atoms in oxygen vacancies in amorphous In–Zn oxide (In:Zn = 5:1)", "cell": {"name": "cell 4, site 96", "atoms_with_no_defect": "In60 Zn12 O102", "side_Å": 13.25, "film's_density_g/cm³": 6.63}, "charge": "+1", "hydrogen_is": "H on metal", "metals_about_the_vacant_site_in_the_perfect_film": "In4", "atoms_within_4_Å_of_the_defect_or_described_below,_by_their_numbers_in_this_cell,_xyz_in_Å": "the vacant site: 0.11 0.07 -0.30; H 173: 0.00 0.00 0.00; In 38: 0.15 -1.31 1.20; In 31: -0.42 2.14 0.70; O 131: 0.86 2.30 -0.94; In 11: 2.44 0.58 -1.11; In 50: 0.04 -1.09 -2.78; O 153: -2.00 -1.66 0.99; O 109: 1.22 1.74 1.95; O 123: 2.78 -0.52 0.67; O 132: -2.37 1.82 -0.03; O 152: 1.45 0.47 -2.96; O 84: 0.56 -2.69 -1.48; O 119: -2.02 -1.19 -2.20; Zn 71: -2.69 0.63 -1.59; In 39: -2.87 0.31 1.50; O 108: 0.15 -0.63 3.21; O 124: -1.57 1.73 2.56; O 102: -1.68 1.49 -2.95; O 146: 1.11 -3.05 1.62; In 44: -0.34 3.10 -2.50", "nuclei": [{"nucleus": "²H of atom 173", "is": "an H on metal", "neighbours_(and_how_many_O_each_metal_has)": "In at 1.78 Å (3 O), In at 2.29 Å (5 O); nearest O at 2.63 and 2.78 Å", "C_Q_MHz": {"r²SCAN": 0.048, "LAK": 0.05, "HSE06": 0.049}, "η": {"r²SCAN": 0.23, "LAK": 0.23, "HSE06": 0.25}}, {"nucleus": "¹⁷O of atom 152", "is": "the most changed O within 4 Å", "neighbours_(and_how_many_O_each_metal_has)": "In at 2.10 Å (5 O), Zn at 2.10 Å (4 O), In at 2.11 Å (6 O), In at 2.40 Å (6 O)", "from_the_defect_Å": 3.01, "in_the_perfect_film": "Zn at 2.03 Å (4 O), In at 2.15 Å (6 O), In at 2.15 Å (6 O), In at 2.39 Å (6 O)", "moved_from_there_Å": 0.05, "in_the_perfect_film_in_r²SCAN": {"C_Q_MHz": 4.52, "η": 0.13}, "C_Q_MHz": {"r²SCAN": 4.89, "LAK": 4.69, "HSE06": 5.03}, "η": {"r²SCAN": 0.13, "LAK": 0.14, "HSE06": 0.13}}, {"nucleus": "¹¹⁵In of atom 38", "is": "the nearest metal to an H on metal", "neighbours": "O at 2.03, 2.12 and 2.19 Å; H at 1.78 Å; nearest metal Zn at 3.30 Å", "from_the_defect_Å": 1.78, "in_the_perfect_film": "O at 2.04, 2.05, 2.13 and 2.17 Å; nearest metal Zn at 3.32 Å", "moved_from_there_Å": 0.09, "in_the_perfect_film_in_r²SCAN": {"C_Q_MHz": -311, "η": 0.34}, "C_Q_MHz": {"r²SCAN": -367, "LAK": -364, "HSE06": -384}, "η": {"r²SCAN": 0.33, "LAK": 0.32, "HSE06": 0.33}}], "other_atoms_within_4_Å": {"columns": "the atom (and its neighbours), its distance from the defect in Å, C_Q in MHz in the perfect film in r²SCAN, the same here in r²SCAN, LAK and HSE06, and η here in r²SCAN", "rows": ["In 31 (5 O and 1 H, was 6 O) 2.29 -139 226 225 238 0.54", "O 131 (In4) 2.44 2.81 2.39 2.22 2.52 0.20", "In 11 (5 O, was 6 O) 2.53 190 338 334 355 0.45", "In 50 (6 O) 2.74 -182 262 260 275 0.59", "O 153 (In4) 2.78 2.66 2.51 2.43 2.61 0.05", "O 109 (In4) 2.88 2.31 2.71 2.54 2.82 0.91", "O 123 (In3) 2.90 2.15 2.72 2.49 2.97 0.59", "O 132 (In3Zn) 2.99 2.45 2.03 1.96 2.16 0.83", "O 84 (In3Zn, was In3) 3.03 -2.23 -2.86 -2.69 -2.95 0.12", "O 119 (In3Zn) 3.12 2.99 3.48 3.35 3.66 0.50", "Zn 71 (4 O, was 5 O) 3.13 28.0 44.8 45.5 44.9 0.42", "In 39 (6 O) 3.25 -62 -64 -63 -67 0.76", "O 108 (In3) 3.28 4.87 5.03 4.68 5.28 0.71", "O 124 (In4) 3.46 -3.35 -3.10 -2.92 -3.28 0.24", "O 102 (In2Zn, was In3Zn) 3.50 4.52 3.62 3.47 3.76 0.91", "O 146 (In2Zn) 3.63 4.91 5.15 4.79 5.38 0.52", "In 44 (5 O) 3.78 -131 -119 -117 -127 0.37"]}, "run_times": ["r²SCAN ground state, with core levels and field gradients, in VASP, 2 runs (174 atoms): 462 to 573 s each on 16 vCPUs (Intel Xeon).", "LAK ground state, with core levels and field gradients, in VASP (174 atoms): 818 s on 16 vCPUs (Intel Xeon).", "HSE06 ground state, with core levels and field gradients, in VASP (174 atoms): 2,848 s on 16 vCPUs (AMD EPYC)."]}